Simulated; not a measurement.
{"formula": "Mg3InBi", "space_group": "Cmcm", "property": "plasma frequency and Fermi velocity", "method": {"name": "r²SCAN+rVV10", "program": "The DFT code and BoltzTraP2 26.3.1", "known_error": "In our tests on 28 metals, its plasma frequencies missed the measured ones by 13% in the median and were mostly too high, most of all in the magnets Fe and FeSn, at 1.7 and 2.6 times the measured."}, "notes": ["BoltzTraP2 interpolated the bands from 2688 irreducible k-points. The sums over the Fermi surface are at 300 K, without spin–orbit coupling. The plasma frequency is Drude's, unscreened. All electrons are taken to have one mean free path λ, which isn't calculated. Correlations that make electrons heavier are left out."], "structure": {"cell": {"a": 4.356, "b": 17.446, "c": 6.325}, "sites": [["Mg", "4c", 0, 0.1948, 0.25], ["Mg", "8f", 0, 0.4067, 0.5012], ["In", "4c", 0, 0.0096, 0.25], ["Bi", "4c", 0, 0.816, 0.25]], "relaxed_in": "r²SCAN+rVV10", "starting_structure": "a calculated one from the Alexandria database"}, "values": {"plasma_frequency_eV": 4.75, "rms_fermi_velocity_1e5_m_per_s": 8.11, "resistivity_times_mean_free_path_1e-16_ohm_m2": 18.8, "lowest_plasma_frequency_eV": 4.12, "highest_plasma_frequency_eV": 5.69, "resistivity_times_mean_free_path_along_best_axis_1e-16_ohm_m2": 14.0, "resistivity_times_mean_free_path_along_worst_axis_1e-16_ohm_m2": 24.5}, "ground_state": {"method": "r²SCAN+rVV10", "program": "dft", "energy_above_hull_meV_per_atom": 82, "magnetic_order": "none"}, "notes_on_the_results": {"notes": ["The plasma frequency is 5.69 eV along a, 4.30 along b and 4.12 along c, with a root mean square of 4.75. On their own k-mesh, these sums have 0.32 states per eV and atom at the Fermi level.", "The resistivity times λ is 14.0 × 10⁻¹⁶ Ω m² along a, 21.2 along b and 24.5 along c, with a harmonic mean of 18.8."]}, "run_times": {"this_property": ["r²SCAN+rVV10 single point with band energies, 10 runs (10 atoms, 200 k-points): from 11 s (bands at 80 k-points) to 32 s (bands at 1,344 k-points) on 16 vCPUs (AMD EPYC), summing to 3.1 min.", "BoltzTraP2, band interpolation and Boltzmann transport, 5 runs (10 atoms, 7 bands): from 10 s (396 irreducible k-points) to 73 s (2,688 irreducible k-points) on 4 vCPUs (AMD EPYC), summing to 2.3 min.", "Together these used 58 vCPU-minutes."]}}